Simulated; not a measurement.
{"formula": "MnPt", "space_group": "P4/mmm", "property": "dilute substitutional solute", "of": {"solute": "Se"}, "method": {"name": "r²SCAN supercell, relaxed in a fixed cell and corrected for its strain", "program": "dft", "known_error": "In pure non-magnetic metals, plain r²SCAN missed 22 measured heats of solution by 0.13 eV on average and up to 0.5, 32 changes of volume by 0.6 Å³ and up to 3.8, with transition metals' the worst, and 18 bindings with a vacancy by 0.07 eV and up to 0.2, and all three heats at saturation were 0.3 to 0.7 eV too high; no compound was checked; no magnet was checked in this functional."}, "notes": ["One atom of Se took the place of one of Pt or Mn in an antiferromagnetic supercell of 48 atoms that repeats every 9.3 Å, and the atoms were relaxed in the fixed cell. Each of two unlike sites was calculated.", "No site between the atoms was calculated. Each relaxation kept its starting symmetry, so a lower form with less would have been missed. Zero-point motion and the entropy of vibrations are left out.", "The values leave out spin–orbit coupling.", "The remaining notes are on the crystal's structure and ground state.", "r²SCAN can give a metal moments that are too large, or that the real one lacks, and can choose the wrong order.", "r²SCAN's large moments on Mn made several metals' volumes over 5% too large in our tests."], "values": {"replaces": "Pt", "heat_of_solution_from_its_element_eV": 1.79, "chemical_potential_of_the_replaced_atom_for_that_heat_from_its_element_eV": -1.32, "replaces_at_saturation": "Mn", "heat_of_solution_at_saturation_eV": 2.45, "change_of_volume_Å3_per_solute_atom": 7.5}, "structure": {"cell": {"a": 2.834, "c": 3.659}, "sites": [["Mn", "1a", 0, 0, 0], ["Pt", "1d", 0.5, 0.5, 0.5]], "relaxed_in": "r²SCAN", "starting_structure": "a measured one from the Crystallography Open Database"}, "ground_state": {"method": "r²SCAN", "program": "dft", "energy_above_hull_meV_per_atom": 0, "magnetic_order": "antiferromagnetic"}, "notes_on_the_results": {"notes": ["Its heat of solution on Pt is 1.79 eV, counted from trigonal Se (space group P3_121). That is for the growth of the host that favours the solute most, with a chemical potential, counted from the element at 0 K, of −1.32 eV for Pt, in equilibrium with solid Mn₃Pt (structure by analogy). It would be 1.80 eV on Mn, in the growth that favours each. At saturation the heat on Mn is 2.45 eV, with chemical potentials, counted from the elements at 0 K, of −0.65 eV for Se and −1.23 eV for Mn, in equilibrium with solid Mn₃Pt₅ (structure by analogy) and solid MnSe from the Materials Project. The higher that is, the less dissolves.", "Relaxing moves the nearest atoms: 8 Mn by 0.03 Å outwards on average; 4 Pt by 0.07 Å outwards on average. By the cell's stress and the host's bulk modulus, each atom of Se would swell the crystal by 7.5 Å³, or 51% of a mean atom's volume. For the fixed cell's strain, 0.03 eV has been taken off its energy there. The Se has next to no moment."]}, "run_times": {"this_property": ["Choice of a supercell: 3 s on 16 vCPUs (Intel Xeon).", "r²SCAN single point, 3 runs (4 atoms, 2,592 k-points, spin-polarised): 36 to 39 s each on 4 vCPUs (AMD EPYC), summing to 1.9 min.", "r²SCAN single point, 2 runs (48 atoms, 216 k-points, spin-polarised): 4.6 to 5.5 min each on 16 vCPUs (AMD EPYC).", "r²SCAN relaxation in a fixed cell, 4 runs (48 atoms, 3×3×3 k-mesh, spin-polarised, 4 steps): 75 to 97 s each on 16 vCPUs, summing to 5.6 min.", "Together these used 4.3 vCPU-hours.", "Its runs, timed or not, include those on the perfect crystal, but not any shared ones behind its elements' energies and its competing phases."]}}